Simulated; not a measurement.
{"material": "NiAs₂ on c-BN(110)", "family": "contacts to nitride semiconductors", "design": {"semiconductor": "c-BN", "face": "(110)", "contact": "NiAs2"}, "name": "NiAs₂ on c-BN(110)", "semiconductor": "c-BN", "semiconductor_face": "(110)", "contact": "NiAs2", "contact_structure": "relaxed from COD 9012572", "contact_space_group": "Pnnm", "spin": "none, so any magnetic order is left out", "terminating_element": null, "segregated_element": null, "method": "Periodic cells of alternating semiconductor and contact, each with two interfaces and its own orientation of the contact, which takes the strain. The learned potential PET-MAD chose each cell's endings and arrangement. Our DFT code then relaxed all but the semiconductor's middle in r²SCAN (PAW, 480 eV). A barrier joins r²SCAN's Fermi level to the bulk's HSE06 band edges through the electrostatic potential in that middle, with spin–orbit coupling in the valence edge. It and the interface energy are means of the cell's two interfaces. The interface energy is against the bulk semiconductor and the strained contact, whose strain energy is the learned potential's, at the chemical potentials given, which are in the middle of any range that is left free, and against the pure element for any added atoms. That with no reservoir has each cell at the potentials that favour it least, of those that the two crystals allow. A relaxation has settled once its forces are under 0.12 eV/Å and the next step promises under 0.03 eV, or once they are under 0.35 eV/Å and two steps have gained under 0.03 eV.", "check_against_measurements": {"summary": "This method failed its comparison with measurements on such contacts. Against published electron barriers of 13 contacts on GaN and AlN, it was 1.16 eV off (root mean square), though studies of n-type and p-type layers differ by more than that among themselves. Within one study, the difference between two contacts was 1.00 eV off, which is worse than the 0.42 eV of predicting none. AlGaN₂, BN, most compounds and interface energies are unchecked. That comparison came before the search was made to favour stoichiometric faces, and a rerun of most of its cases was still worse than predicting none. The calculated gaps of GaN and AlN are 3.15 and 5.61 eV, against a measured 3.43 (Liu et al., MRS Proceedings) and 6.02 (Physical Review B 82, 075208, 2010). So these values are this method's, and aren't known to be a real contact's.", "properties": {}}, "notes": ["with one cell, the barrier is that of the arrangement found, and another search could give a different one", "arsenic's chemical potential is against its layers as r²SCAN relaxed them, which lie much further apart than in grey arsenic", "every interface is clean and at 0 K; the search lets the outer 3 to 4 Å of each crystal mix, which for a reactive metal can take up most or all of the contact, as that may be only 11 Å thick", "the search is short and can miss the lowest arrangement, and the barriers have no image lowering or band bending", "the k-mesh is shifted to leave out the zone's centre, so states at a band's very edge aren't sampled; a negative barrier means that the Fermi level lies in the band, and its size is rough", "VASP supplied the band edges' small steps from the k-mesh to the true extrema, and the spin–orbit shift", "in choosing the cells, any more or less N than a stoichiometric face has was priced at whichever end of the semiconductor's range of chemical potentials favours it least"], "electron_barrier_eV": 3.41, "hole_barrier_eV": 2.37, "hse06_band_gap_eV": 5.78, "interface_energy_J_per_m2": 3.85, "interface_energy_with_no_reservoir_J_per_m2": 4.0, "values_are": "means over the cells", "cells_without_a_result": 0, "barrier_standard_error_eV": 0.38, "barrier_standard_error_is": "from the difference between a cell's two interfaces", "chemical_potentials_against_the_elements_eV": {"B": -1.32, "N": -1.32, "Ni": -0.42, "As": -0.21}, "cells": [{"contact_face": "(110)", "contact_strains_percent": [2.6, 1.5], "area_angstrom2": 55.4, "formula": "As29B84N84Ni12", "electron_barrier_eV": 3.41, "hole_barrier_eV": 2.37, "interface_energy_J_per_m2": 3.85, "rough_electron_barriers_at_the_semiconductors_upper_and_lower_faces_from_the_field_in_its_middle_eV": [3.03, 3.78], "k_mesh": [4, 4, 1], "largest_force_eV_per_angstrom": 0.239, "relaxation_settled": true, "thickest_mixed_layer_angstrom": 0.0, "contact_atoms": 41, "contact_atoms_over_3.6_angstrom_from_the_semiconductors": 34, "structure_from_the_learned_potential": {"lattice_angstrom": [[0.0, 7.227, 0.0], [-7.665, 0.0, 0.0], [-2.478, -1.845, 32.47]], "species": ["As", "As", "Ni", "Ni", "Ni", "Ni", "As", "As", "As", "As", "N", "N", "N", "N", "N", "N", "B", "B", "B", "B", "B", "B", "B", "B", "B", "B", "B", "N", "N", "B", "N", "N", "N", "N", "N", "N", "N", "N", "N", "N", "B", "B", "B", "B", "B", "B", "B", "B", "N", "B", "B", "B", "N", "N", "N", "N", "B", "N", "N", "N", "N", "N", "N", "N", "B", "B", "B", "B", "B", "B", "N", "N", "N", "N", "N", "N", "B", "B", "B", "B", "B", "B", "N", "N", "N", "N", "N", "N", "B", "B", "B", "B", "B", "B", "N", "N", "N", "N", "N", "N", "B", "B", "B", "B", "B", "B", "N", "N", "N", "N", "N", "N", "B", "B", "B", "B", "B", "B", "N", "N", "N", "N", "N", "N", "B", "B", "B", "B", "B", "B", "N", "N", "N", "B", "B", "B", "N", "N", "B", "N", "B", "B", "B", "B", "B", "B", "B", "N", "N", "B", "N", "N", "N", "N", "N", "N", "N", "N", "N", "N", "B", "B", "B", "B", "B", "B", "B", "B", "B", "B", "B", "B", "N", "N", "N", "N", "N", "N", "As", "As", "As", "As", "As", "As", "Ni", "Ni", "Ni", "Ni", "As", "As", "As", "As", "As", "As", "As", "As", "As", "Ni", "Ni", "Ni", "Ni", "As", "As", "As", "As", "As", "As", "As", "As"], "cartesian_positions_angstrom": [[-0.002, 1.073, -11.659], [0.054, 4.664, -11.575], [-2.284, 1.073, -12.117], [-6.21, 6.497, -12.169], [-6.201, 2.863, -12.127], [-2.351, 4.694, -12.028], [-2.656, 6.527, -10.465], [-2.664, 2.838, -10.51], [-5.014, 6.957, -10.279], [-5.002, 2.319, -10.113], [-1.265, 4.478, -8.276], [-6.393, 4.466, -8.293], [-3.837, 4.464, -8.288], [-3.841, 0.886, -8.206], [-1.273, 0.888, -8.262], [-6.409, 0.895, -8.216], [-2.547, 3.74, -8.226], [-7.664, 3.819, -8.065], [-2.549, 0.13, -8.245], [-5.117, 3.689, -8.255], [-5.132, 0.102, -8.202], [-0.013, 0.231, -8.043], [-3.835, 5.408, -7.086], [-1.285, 5.432, -7.071], [-6.379, 5.418, -7.074], [-3.833, 1.82, -7.03], [-1.289, 1.821, -7.049], [-2.558, 6.307, -7.063], [-2.552, 2.702, -7.046], [-6.386, 1.829, -7.024], [-0.007, 2.704, -7.029], [-5.116, 2.7, -7.019], [-5.114, 6.3, -7.045], [-0.0, 6.313, -7.044], [-3.833, 4.52, -5.747], [-6.394, 0.904, -5.727], [-1.282, 4.529, -5.739], [-6.391, 4.522, -5.739], [-3.839, 0.902, -5.73], [-1.28, 0.902, -5.737], [-0.003, 0.003, -5.714], [-2.562, 0.001, -5.747], [-5.108, 3.619, -5.741], [-5.112, -0.004, -5.739], [-2.557, 3.62, -5.742], [-7.67, 3.624, -5.718], [-6.387, 1.807, -4.464], [-3.831, 5.416, -4.474], [-5.108, 6.32, -4.47], [-1.282, 5.423, -4.467], [-6.386, 5.423, -4.469], [-3.833, 1.807, -4.466], [-2.558, 6.32, -4.474], [-7.67, 2.707, -4.464], [-0.003, 6.321, -4.464], [-2.556, 2.708, -4.47], [-1.283, 1.805, -4.468], [-5.114, 2.709, -4.467], [-1.278, 4.517, -3.194], [-1.278, 0.903, -3.194], [-6.387, 4.517, -3.194], [-6.387, 0.903, -3.194], [-3.832, 4.517, -3.194], [-3.832, 0.903, -3.194], [0.0, 0.0, -3.194], [0.0, 3.613, -3.194], [-5.11, 0.0, -3.194], [-5.11, 3.613, -3.194], [-2.555, 0.0, -3.194], [-2.555, 3.613, -3.194], [0.0, 6.323, -1.916], [0.0, 2.71, -1.916], [-5.11, 6.323, -1.916], [-5.11, 2.71, -1.916], [-2.555, 6.323, -1.916], [-2.555, 2.71, -1.916], [-6.387, 1.807, -1.916], [-6.387, 5.42, -1.916], [-3.832, 1.807, -1.916], [-3.832, 5.42, -1.916], [-1.278, 1.807, -1.916], [-1.278, 5.42, -1.916], [-6.387, 0.903, -0.639], [-6.387, 4.517, -0.639], [-3.832, 0.903, -0.639], [-3.832, 4.517, -0.639], [-1.278, 0.903, -0.639], [-1.278, 4.517, -0.639], [-5.11, 3.613, -0.639], [-5.11, 7.227, -0.639], [-2.555, 3.613, -0.639], [-2.555, 7.227, -0.639], [0.0, 3.613, -0.639], [0.0, 7.227, -0.639], [-5.11, 2.71, 0.639], [-5.11, 6.323, 0.639], [-2.555, 2.71, 0.639], [-2.555, 6.323, 0.639], [-7.665, 2.71, 0.639], [-7.665, 6.323, 0.639], [-3.832, 5.42, 0.639], [-3.832, 1.807, 0.639], [-1.278, 5.42, 0.639], [-1.278, 1.807, 0.639], [-6.387, 5.42, 0.639], [-6.387, 1.807, 0.639], [-3.832, 4.517, 1.916], [-3.832, 0.903, 1.916], [-1.278, 4.517, 1.916], [-1.278, 0.903, 1.916], [-6.387, 4.517, 1.916], [-6.387, 0.903, 1.916], [-2.555, 0.0, 1.916], [-2.555, 3.613, 1.916], [0.0, 0.0, 1.916], [0.0, 3.613, 1.916], [-5.11, 0.0, 1.916], [-5.11, 3.613, 1.916], [-2.555, 6.323, 3.194], [-2.555, 2.71, 3.194], [0.0, 6.323, 3.194], [0.0, 2.71, 3.194], [-5.11, 6.323, 3.194], [-5.11, 2.71, 3.194], [-1.278, 1.807, 3.194], [-1.278, 5.42, 3.194], [-6.387, 1.807, 3.194], [-6.387, 5.42, 3.194], [-3.832, 1.807, 3.194], [-3.832, 5.42, 3.194], [-6.39, 4.511, 4.472], [-6.39, 0.898, 4.473], [-1.281, 0.896, 4.471], [-5.111, 3.61, 4.464], [-2.558, -0.004, 4.464], [-0.003, 3.612, 4.464], [-1.284, 4.512, 4.473], [-3.836, 0.895, 4.47], [-0.001, -0.002, 4.464], [-3.836, 4.512, 4.472], [-5.113, -0.003, 4.464], [-2.559, 3.608, 4.464], [-1.283, 1.806, 5.72], [-6.392, 5.422, 5.722], [-6.394, 1.807, 5.724], [-3.839, 5.423, 5.722], [-3.838, 1.803, 5.723], [-7.672, 2.708, 5.743], [-0.003, 6.326, 5.744], [-1.279, 5.425, 5.723], [-5.115, 2.705, 5.74], [-2.561, 6.32, 5.74], [-5.117, 6.323, 5.744], [-2.563, 2.705, 5.741], [-1.281, 0.876, 7.054], [-3.836, 4.49, 7.05], [-6.39, 4.489, 7.054], [-3.834, 0.877, 7.058], [-6.389, 0.876, 7.057], [-1.281, 4.494, 7.049], [-7.669, 3.614, 7.057], [-7.668, 0.001, 7.063], [-2.557, 3.614, 7.052], [-5.111, -0.002, 7.062], [-5.112, 3.61, 7.056], [-2.558, -0.004, 7.058], [-6.392, 5.601, 8.074], [-1.281, 1.994, 8.065], [-3.836, 5.591, 8.084], [-3.834, 1.978, 8.092], [-6.392, 1.988, 8.075], [-1.281, 5.592, 8.085], [-7.669, 6.262, 8.293], [-2.559, 6.261, 8.287], [-2.556, 2.656, 8.283], [-7.669, 2.65, 8.298], [-5.113, 6.258, 8.297], [-5.114, 2.654, 8.292], [-1.405, 4.558, 10.855], [-3.888, 4.028, 11.04], [-3.856, 1.48, 11.058], [-6.251, 1.125, 11.544], [-6.322, 4.65, 11.617], [-1.139, 6.447, 12.527], [-2.648, 4.603, 13.122], [-6.427, 6.486, 13.097], [-2.648, 1.054, 13.054], [-6.474, 2.868, 13.201], [-1.064, 2.794, 12.563], [-4.11, 6.456, 13.622], [-4.131, 2.829, 13.728], [-6.734, 4.695, 14.646], [-6.753, 1.033, 14.634], [-1.494, 4.66, 15.165], [-1.511, 1.038, 15.181], [-4.147, 6.472, 16.111], [-4.137, 2.848, 16.204], [-5.636, 4.66, 16.743], [-5.642, 1.051, 16.739], [-1.828, 6.467, 16.707], [-1.803, 2.846, 16.726], [-7.149, 6.469, 17.247], [-7.138, 2.851, 17.352], [-2.149, 4.654, 18.268], [-2.152, 1.053, 18.298], [-4.548, 4.64, 18.86], [-4.559, 1.072, 18.874], [-7.154, 6.473, 19.66], [-7.173, 2.823, 19.83]]}, "structure_relaxed_in_r2scan": {"lattice_angstrom": [[0.0, 7.227, 0.0], [-7.665, 0.0, 0.0], [-2.534, -1.728, 32.804]], "species": ["As", "As", "Ni", "Ni", "Ni", "Ni", "As", "As", "As", "As", "N", "N", "N", "N", "N", "N", "B", "B", "B", "B", "B", "B", "B", "B", "B", "B", "B", "N", "N", "B", "N", "N", "N", "N", "N", "N", "N", "N", "N", "N", "B", "B", "B", "B", "B", "B", "B", "B", "N", "B", "B", "B", "N", "N", "N", "N", "B", "N", "N", "N", "N", "N", "N", "N", "B", "B", "B", "B", "B", "B", "N", "N", "N", "N", "N", "N", "B", "B", "B", "B", "B", "B", "N", "N", "N", "N", "N", "N", "B", "B", "B", "B", "B", "B", "N", "N", "N", "N", "N", "N", "B", "B", "B", "B", "B", "B", "N", "N", "N", "N", "N", "N", "B", "B", "B", "B", "B", "B", "N", "N", "N", "N", "N", "N", "B", "B", "B", "B", "B", "B", "N", "N", "N", "B", "B", "B", "N", "N", "B", "N", "B", "B", "B", "B", "B", "B", "B", "N", "N", "B", "N", "N", "N", "N", "N", "N", "N", "N", "N", "N", "B", "B", "B", "B", "B", "B", "B", "B", "B", "B", "B", "B", "N", "N", "N", "N", "N", "N", "As", "As", "As", "As", "As", "As", "Ni", "Ni", "Ni", "Ni", "As", "As", "As", "As", "As", "As", "As", "As", "As", "Ni", "Ni", "Ni", "Ni", "As", "As", "As", "As", "As", "As", "As", "As"], "cartesian_positions_angstrom": [[0.081, 0.944, -11.885], [0.158, 4.538, -11.862], [-2.244, 0.913, -12.521], [-6.102, 6.37, -12.467], [-6.1, 2.726, -12.475], [-2.314, 4.544, -12.434], [-2.523, 6.365, -10.896], [-2.489, 2.679, -10.934], [-4.915, 6.862, -10.478], [-4.878, 2.195, -10.46], [-1.276, 4.466, -8.279], [-6.396, 4.455, -8.296], [-3.829, 4.463, -8.298], [-3.829, 0.866, -8.247], [-1.281, 0.866, -8.276], [-6.408, 0.86, -8.259], [-2.555, 3.79, -8.095], [-7.667, 3.799, -8.076], [-2.55, 0.183, -8.098], [-5.112, 3.753, -8.155], [-5.124, 0.107, -8.21], [-0.01, 0.204, -8.066], [-3.84, 5.423, -7.081], [-1.28, 5.432, -7.07], [-6.388, 5.427, -7.084], [-3.836, 1.816, -7.05], [-1.278, 1.824, -7.061], [-2.558, 6.306, -7.052], [-2.554, 2.695, -7.041], [-6.392, 1.813, -7.062], [-0.004, 2.702, -7.038], [-5.114, 2.688, -7.049], [-5.114, 6.299, -7.057], [-0.005, 6.312, -7.049], [-3.834, 4.518, -5.743], [-6.386, 0.905, -5.737], [-1.284, 4.524, -5.733], [-6.392, 4.52, -5.743], [-3.835, 0.905, -5.733], [-1.28, 0.905, -5.737], [0.002, 0.011, -5.728], [-2.56, 0.01, -5.736], [-5.114, 3.618, -5.749], [-5.111, 0.004, -5.752], [-2.558, 3.621, -5.734], [-7.67, 3.624, -5.728], [-6.386, 1.806, -4.474], [-3.836, 5.419, -4.477], [-5.108, 6.325, -4.474], [-1.283, 5.423, -4.471], [-6.384, 5.422, -4.477], [-3.836, 1.808, -4.471], [-2.56, 6.325, -4.472], [-7.667, 2.708, -4.466], [-0.002, 6.321, -4.469], [-2.556, 2.71, -4.467], [-1.28, 1.806, -4.473], [-5.111, 2.713, -4.471], [-1.278, 4.517, -3.194], [-1.278, 0.903, -3.194], [-6.387, 4.517, -3.194], [-6.387, 0.903, -3.194], [-3.832, 4.517, -3.194], [-3.832, 0.903, -3.194], [0.0, 0.0, -3.194], [0.0, 3.613, -3.194], [-5.11, 0.0, -3.194], [-5.11, 3.613, -3.194], [-2.555, 0.0, -3.194], [-2.555, 3.613, -3.194], [0.0, 6.323, -1.916], [0.0, 2.71, -1.916], [-5.11, 6.323, -1.916], [-5.11, 2.71, -1.916], [-2.555, 6.323, -1.916], [-2.555, 2.71, -1.916], [-6.387, 1.807, -1.916], [-6.387, 5.42, -1.916], [-3.832, 1.807, -1.916], [-3.832, 5.42, -1.916], [-1.278, 1.807, -1.916], [-1.278, 5.42, -1.916], [-6.387, 0.903, -0.639], [-6.387, 4.517, -0.639], [-3.832, 0.903, -0.639], [-3.832, 4.517, -0.639], [-1.278, 0.903, -0.639], [-1.278, 4.517, -0.639], [-5.11, 3.613, -0.639], [-5.11, 7.227, -0.639], [-2.555, 3.613, -0.639], [-2.555, 7.227, -0.639], [0.0, 3.613, -0.639], [0.0, 7.227, -0.639], [-5.11, 2.71, 0.639], [-5.11, 6.323, 0.639], [-2.555, 2.71, 0.639], [-2.555, 6.323, 0.639], [-7.665, 2.71, 0.639], [-7.665, 6.323, 0.639], [-3.832, 5.42, 0.639], [-3.832, 1.807, 0.639], [-1.278, 5.42, 0.639], [-1.278, 1.807, 0.639], [-6.387, 5.42, 0.639], [-6.387, 1.807, 0.639], [-3.832, 4.517, 1.916], [-3.832, 0.903, 1.916], [-1.278, 4.517, 1.916], [-1.278, 0.903, 1.916], [-6.387, 4.517, 1.916], [-6.387, 0.903, 1.916], [-2.555, 0.0, 1.916], [-2.555, 3.613, 1.916], [0.0, 0.0, 1.916], [0.0, 3.613, 1.916], [-5.11, 0.0, 1.916], [-5.11, 3.613, 1.916], [-2.555, 6.323, 3.194], [-2.555, 2.71, 3.194], [0.0, 6.323, 3.194], [0.0, 2.71, 3.194], [-5.11, 6.323, 3.194], [-5.11, 2.71, 3.194], [-1.278, 1.807, 3.194], [-1.278, 5.42, 3.194], [-6.387, 1.807, 3.194], [-6.387, 5.42, 3.194], [-3.832, 1.807, 3.194], [-3.832, 5.42, 3.194], [-6.388, 4.512, 4.472], [-6.388, 0.9, 4.474], [-1.281, 0.9, 4.472], [-5.111, 3.608, 4.473], [-2.557, -0.007, 4.475], [-0.0, 3.608, 4.474], [-1.275, 4.516, 4.474], [-3.83, 0.902, 4.474], [-0.002, -0.002, 4.471], [-3.834, 4.514, 4.474], [-5.108, -0.002, 4.472], [-2.554, 3.613, 4.469], [-1.281, 1.811, 5.729], [-6.39, 5.423, 5.73], [-6.385, 1.814, 5.731], [-3.838, 5.428, 5.732], [-3.83, 1.81, 5.734], [-7.667, 2.707, 5.746], [0.001, 6.327, 5.746], [-1.275, 5.426, 5.734], [-5.106, 2.71, 5.748], [-2.555, 6.32, 5.748], [-5.116, 6.327, 5.747], [-2.556, 2.715, 5.742], [-1.28, 0.885, 7.054], [-3.835, 4.499, 7.053], [-6.389, 4.5, 7.057], [-3.835, 0.886, 7.059], [-6.39, 0.886, 7.055], [-1.278, 4.497, 7.054], [-7.665, 3.623, 7.072], [-7.668, 0.008, 7.077], [-2.556, 3.623, 7.071], [-5.112, 0.009, 7.079], [-5.112, 3.622, 7.075], [-2.559, 0.008, 7.075], [-6.39, 5.603, 8.088], [-1.278, 1.989, 8.075], [-3.836, 5.597, 8.092], [-3.832, 1.974, 8.104], [-6.391, 1.987, 8.086], [-1.283, 5.595, 8.094], [-7.669, 6.264, 8.293], [-2.56, 6.268, 8.288], [-2.553, 2.653, 8.281], [-7.668, 2.654, 8.294], [-5.113, 6.266, 8.295], [-5.112, 2.652, 8.289], [-1.415, 4.552, 10.936], [-3.916, 3.956, 11.064], [-3.843, 1.432, 11.105], [-6.229, 1.062, 11.636], [-6.269, 4.612, 11.734], [-1.15, 6.427, 12.568], [-2.663, 4.565, 13.186], [-6.432, 6.448, 13.176], [-2.688, 1.023, 13.131], [-6.482, 2.819, 13.25], [-1.079, 2.753, 12.621], [-4.114, 6.417, 13.698], [-4.155, 2.799, 13.782], [-6.736, 4.657, 14.679], [-6.783, 0.99, 14.677], [-1.49, 4.616, 15.203], [-1.541, 1.01, 15.22], [-4.15, 6.439, 16.182], [-4.146, 2.82, 16.26], [-5.632, 4.628, 16.764], [-5.651, 1.018, 16.755], [-1.828, 6.43, 16.724], [-1.799, 2.812, 16.755], [-7.155, 6.435, 17.278], [-7.142, 2.821, 17.372], [-2.107, 4.619, 18.32], [-2.14, 1.008, 18.33], [-4.508, 4.597, 18.857], [-4.541, 1.042, 18.852], [-7.132, 6.439, 19.737], [-7.172, 2.81, 19.862]]}}], "notes_on_the_results": {"notes": ["the search could add or remove atoms at the chemical potentials given, as if from a reservoir, and the interface energy includes what that gained; had the two crystals been their only source, with pure elements left over, the same cells would give 4.00 J/m², or less if those elements reacted in turn"]}, "run_times": ["structure search with the learned potential PET-MAD (209 atoms): 1,091 s on 16 vCPUs (AMD EPYC).", "r²SCAN relaxation in our DFT code (209 atoms): 305 s on 16 vCPUs (AMD EPYC).", "r²SCAN single point in our DFT code (209 atoms): 610 s on 16 vCPUs (AMD EPYC)."]}